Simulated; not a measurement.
{"formula": "Rb2AmP4O12", "space_group": "I-4", "property": "magnetic ground state among collinear orders", "method": {"name": "r²SCAN", "program": "dft", "known_error": "On compounds of Ce, Yb and the actinides in our tests, it told rightly whether a magnet has a net moment or is an antiferromagnet in 29 of 41, and gave moments to 30 of 43 that have no magnetic order."}, "notes": ["The moments are spins alone, and a site's is that within a sphere whose radius is about 0.4 of its atom's shortest bond.", "The values with spin–orbit coupling rest on a further run, with no atom moved and the spins started along c. All the others leave it out.", "Nearly all the compounds of Am from which the hull is built are copies of like elements' compounds, so a missing competing phase is likelier than usual.", "A partly filled 5f shell has several states in r²SCAN, and a calculation can end in one that is up to 0.1 eV per atom above the lowest, with another gap and another ranking of the magnetic orders. In our tests against measurement, r²SCAN bound trivalent americium too weakly, by about 0.8 eV for each Am atom, and tetravalent by 0.4. So it can make americium divalent where it really isn't.", "The moments on americium are the spins alone, without the orbital moment. In trivalent americium, the usual kind, the orbital moment cancels the spin, so americium may really have no moment.", "r²SCAN puts the filled 5f levels of americium too high and the empty ones too low, so the real gap may be much wider than r²SCAN's, as it was by 1.5 to 2 eV in our tests of three dioxides.", "The ground state's two gaps alone don't show whether spin–orbit coupling has inverted the bands.", "With spin–orbit coupling a gap in r²SCAN is usually too narrow, unless the bands are inverted, so it needn't be nearer the real one than the gap without."], "caution": "Some of these results are doubtful; see the notes after them.", "values": {"magnetic_order": "ferromagnetic", "kind_of_order_is_decided_in_this_method": false, "net_moment_μB_per_formula_unit": 7.0, "magnetisation_T": 0.27, "site_moments_μB": {"Am": 6.35}, "with_spin_orbit": {"sizes_of_spin_moments_μB": {"Am": 6.19}, "net_spin_moment_μB_per_formula_unit": 6.87}, "without_it_on_the_same_k_points": {"sizes_of_spin_moments_μB": {"Am": 6.35}, "net_spin_moment_μB_per_formula_unit": 7.0}, "list_of_orders": [{"order": "parallel spins", "energy_meV_per_magnetic_atom": 0}, {"order": "spins opposed in half of the Am–Am pairs at 7.46 Å", "energy_meV_per_magnetic_atom": 0.6}, {"order": "spins opposed in all of the Am–Am pairs at 7.46 Å", "energy_meV_per_magnetic_atom": 1.0}]}, "structure": {"cell": {"a": 7.591, "c": 10.359}, "sites": [["Rb", "4e", 0, 0, 0.1729], ["Am", "2c", 0, 0.5, 0.25], ["P", "8g", 0.157, 0.2142, 0.5311], ["O", "8g", 0.0501, 0.8093, 0.5652], ["O", "8g", 0.1224, 0.6863, 0.0444], ["O", "8g", 0.1859, 0.7498, 0.3439]], "relaxed_in": "r²SCAN", "starting_structure": "a guess, made by putting other elements into another crystal's structure, with its cell estimated from like compounds, by learned potentials and a fit to DFT's volumes"}, "ground_state": {"method": "r²SCAN", "program": "dft", "energy_above_hull_meV_per_atom": 42}, "notes_on_the_results": {"notes": ["By their coarse meshes of k-points, the list's energies can be several meV off.", "The magnetic order is undecided, since the lowest states are too close to rank with confidence. One of them has opposed spins and no net moment, and the values are for another. The spins lie 7.5 Å or more apart and hardly couple, so they would be paramagnetic at all but the lowest temperatures.", "This is the lowest state found from three collinear starts. The list's distances and energies, per Am, are from rougher runs with fewer k-points, on the structure relaxed from parallel spins. With the full k-points, and relaxed only where that promised a gain, the best other state lies 0.5 meV per Am higher. The gap depends on the order: in r²SCAN and on the same k-points, another state, with opposed spins and no net moment, has a gap that is 0.06 eV wider."]}}